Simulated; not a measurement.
{"formula": "Ti6NbRh5", "space_group": "Immm", "property": "optical response and colour of a metal", "method": {"name": "r²SCAN", "program": "dft", "known_error": "In our tests on 21 metals, its reflectance near 633 nm missed the measured one by 4 percentage points in the median, but by 19 to 28 in copper, TiN and AuAl₂, and in an earlier test by 38 in VN."}, "notes": ["The spectrum is that of independent particles, without local fields or spin–orbit coupling. The free electrons' damping isn't calculated, but taken as 0.1 eV. The transitions between bands are smeared by 0.1 eV, and their lifetimes, which would smooth peaks and dips, are left out.", "A reflectance is a flat surface's at normal incidence, and the colour is that of its mirror reflection in daylight. They and ε are means over polarisations. The film is free-standing and has that mean ε, and the sunlight is AM1.5G. The sphere is far smaller than the wavelength, and a value for a range is a mean over photon energy. The dip is the lowest clear local minimum from 390 to 750 nm, and its place is only rough.", "The lowest plasmon is taken as the first energy at which ε₁ rises through zero with an ε₂ under 2, or under 5 if that zero is sharp. The strongest peak of energy loss can lie far higher. Over 8 eV ε₁ often grazes zero, so the plasmon can be many eV wide, and another zero could have counted. Its energy hasn't been tested against measurement."], "structure": {"cell": {"a": 4.338, "b": 6.365, "c": 13.016}, "sites": [["Ti", "4g", 0, 0.249, 0], ["Ti", "8l", 0, 0.2513, 0.3333], ["Nb", "2b", 0, 0.5, 0.5], ["Rh", "2c", 0.5, 0.5, 0], ["Rh", "4i", 0, 0, 0.172], ["Rh", "4j", 0.5, 0, 0.3346]], "relaxed_in": "r²SCAN", "starting_structure": "a calculated one from the Alexandria database"}, "values": {"unscreened_plasma_energy_of_free_electrons_eV": 3.71, "least_unscreened_plasma_energy_over_polarisations_eV": 2.96, "polarisation_of_plasmon_and_onset": "along b", "lowest_plasmon_eV": 11.75, "interband_onset_eV": null, "reflectance_percent": {"450 nm": 50, "550 nm": 61, "633 nm": 63, "650 nm": 63}, "permittivity_at_633_nm": {"ε1": -4.9, "ε2": 31}, "dip_in_reflectance": {"wavelength_nm": 420, "reflectance_percent": 48}, "interband_ε2": {"0.5 eV": 67, "0.75 eV": 49, "1 eV": 46, "1.25 eV": 46, "1.5 eV": 43, "2 eV": 30, "3 eV": 17, "5 eV": 12}, "plasmonic_quality_−ε1/ε2_at_633_nm": 0.16, "colour_CIELAB": {"L*": 82, "a*": -2, "b*": 10, "C*": 10}, "sunlight_absorbed_by_an_opaque_piece_percent": 38, "daylight_through_a_10_nm_film_percent": 17, "width_of_hyperbolic_range_eV": 0.0, "absorption_of_a_small_sphere_in_water_um2_per_um3": {"400 to 700 nm": 12, "700 to 1350 nm": 3.3}, "mean_interband_ε2_from_800_to_2500_nm": 48}, "ground_state": {"method": "r²SCAN", "program": "dft", "energy_above_hull_meV_per_atom": 0, "magnetic_order": "none"}, "notes_on_the_results": {"notes": ["The free electrons' plasma energy is 3.71 eV (3.3 along a, 4.7 along b and 3.0 along c). The plasmon is given for light polarised along b, where the crystal conducts best. That polarisation's ε₁ first rises through zero at 1.16 eV, but with an ε₂ of 38 that is too damped to count as a plasmon. The lowest zero that is sharp, or has little loss, is the plasmon at 11.75 eV.", "Up to 8 eV, the mean ε₂ of the transitions between bands has a local peak of 21 at 3.5 eV. For light polarised along b, the ε₂ of the transitions between bands is already over 1 at 0.3 eV, the lowest energy that is looked at, so no onset is given. A clear window, in which it stays under 1 just above the plasmon, is looked for only where the plasmon lies under 5 eV.", "At 633 nm, depending on the polarisation, it reflects 63% along a, 60% along b and 66% along c, a contrast of 6 points.", "The absorption of a small sphere of it in water has no strong, clear peak between 0.5 and 5 eV, but rises to 40 μm² per μm³ by 5 eV. The sphere's plasmon needs ε₁ near −3.5 and a small ε₂.", "From 0.63 eV to 1.15 eV, ε₁ is negative for one polarisation and positive for another, and that is the widest of several such stretches. But to count as hyperbolic it has to be larger in size than ε₂ in both, and no such range is 0.05 eV wide. Within that stretch it comes nearest at 0.84 eV, where ε is 15 + 54i along a, −14 + 41i along b and 9.0 + 54i along c."]}, "run_times": {"this_property": ["r²SCAN single point with independent-particle optics (12 atoms, 320 k-points, 160-point k-mesh for the optics, 202 bands, k·p interpolation between the k-points): 3.5 min on 4 vCPUs (AMD EPYC)."]}}